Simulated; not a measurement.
{"material": "amorphous SiO₂/largely crystalline HfO₂ with an oxide layer of 50% Mo and 50% Yb", "family": "dipole layers between amorphous silica and largely crystalline hafnia", "design": {"dopant": "Yb", "codopant": "Mo", "share": 50}, "added_cations_1e14_per_cm2": {"Mo": 3.63, "Yb": 3.63}, "method": "Learned potentials made this structure. NEP89 quenched the two films, and PET-MAD relaxed them, and then, with every mass set to 25 u, melted the middle of the stack at 5000 K, held it at 3200 K for 4.5 ps, cooled it to 1400 K in 9 ps and then to 100 K, and relaxed it. r²SCAN in VASP at 420 eV (PAW, Γ point, dipole correction) then relaxed it for up to 12 steps, towards 0.12 eV/Å. Atoms tagged 0 stayed where the potentials put them, and those tagged 2 moved as one body. A threshold shift is the vacuum step of a blank, which is the same stack with a layer of HfO₂, less this stack's. The learned potential is poor for open 4f shells, so it melted Lu in place of Yb, and only the DFT relaxation tells the two apart. There Yb is trivalent, with its 4f electrons held in the core, so their levels are left out of the gap. Our DFT code has no PAW file of Eu, Gd or Yb with 4f in the core, so VASP calculated these cells. The undoped ones are our DFT code's.", "check_against_measurements": "This method missed its check: for six elements, differences between mean shifts were 0.32 V off, where 0.25 was allowed and predicting no change gives 0.44. That supports a large change's direction, and not its size. The other quantities are unchecked. No measured shift was compared for Mo. No measured shift was compared for Yb.", "limits": "There is no silicon channel, gate metal or fixed charge, and the layer was put at the interface by hand. The potentials have no explicit long-range electrostatics. PET-MAD's energies favour large dipoles more than r²SCAN's do, so it probably exaggerates differences between layers. The slab's free faces can set its gap. The melt's height is fixed by an assumed volume for each oxide, which the added thickness mostly repeats.", "note": "This is one small glass. Its step scatters from glass to glass by 0.6 to 1.2 V, depending on the layer, so only the mean of many is a prediction. A state's shares are of its weight inside VASP's PAW spheres, and another division would give other shares.", "zero_of_the_shifts": "The blank only adds HfO₂ to HfO₂, which should shift nothing, yet its vacuum step lies 0.26 ± 0.05 V from that of the stack with no layer, for an unknown cause. So the zero of these shifts is unsure by about that much, and those from the blank were mostly more negative than the measured ones. This layer's mean shift is negative from the blank and positive from the stack with no layer, so the calculation doesn't show which way it moves a threshold.", "threshold_shift_of_all_cells_V": {"mean": -0.118, "standard_error": 0.078, "cells": 128, "mean_from_the_stack_with_no_layer": 0.147}, "r2SCAN": {"vacuum_step_hafnia_less_silica_eV": -0.508, "slab_gap_eV": 2.771, "highest_filled_state_shares": {"O": 0.89, "Si": 0.0, "Hf": 0.06, "Mo": 0.0, "Yb": 0.04}, "lowest_empty_state_shares": {"O": 0.25, "Si": 0.0, "Hf": 0.03, "Mo": 0.67, "Yb": 0.06}, "threshold_shift_V": -0.266, "largest_force_left_eV_per_angstrom": 0.286, "dopants": {"Mo": {"effective_coordination_number": 3.87, "oxygen_bond_angstrom": 1.769, "share_of_its_oxygens_on_Si": 0.0, "share_of_its_oxygens_on_Hf": 0.25}, "Yb": {"effective_coordination_number": 5.11, "oxygen_bond_angstrom": 2.161, "share_of_its_oxygens_on_Si": 0.0, "share_of_its_oxygens_on_Hf": 0.55}}, "Si_O_Si_bridges": 48, "oxygens_on_one_Si": 0, "O_O_bonds": 0}, "structure_from_the_learned_potentials": {"cell_angstrom": [10.5, 10.5, 30.0], "elements": "O O O O O O Si O O O O Si O Si O O O O O O Si Si O O O Si O O Si Si O O Si O O O Si Si O O O Si O Si O Si O O O O O Si Si Si O O Si Si O Si O Si O Si O O O Si O O O Si O O O Hf O O O Hf Hf Hf O O O Hf Hf O O O O O O O O O O O Hf O O Hf O Hf O Hf O O Hf Hf O O Hf O O Hf Hf Hf O O O O O Hf Hf Hf O O O O O O Hf O O O Hf Hf O O Hf Hf O O Mo Yb O O Yb O O Yb O O O Mo Mo O O O O Mo O O O O O Yb O O", "tags": "10001101011011010100010001101011110100110100101110011000110110110010001012112222121121221212222111111221211221212112211222212111121221121112221211111111111111111111111111", "positions_angstrom": [[0.09, 5.563, 12.497], [0.661, 9.747, 8.149], [6.392, 0.08, 5.885], [7.056, 6.276, 7.774], [9.242, 1.075, 11.725], [6.571, 4.411, 9.603], [3.548, 4.322, 8.396], [1.207, 0.325, 12.507], [1.014, 5.761, 5.526], [1.762, 9.193, 10.559], [4.493, 5.699, 14.488], [2.032, 4.522, 5.825], [4.002, 6.805, 11.616], [6.524, 9.356, 9.917], [0.21, 8.219, 6.031], [8.598, 2.084, 9.426], [8.786, 9.761, 6.874], [3.599, 5.36, 9.605], [6.623, 9.384, 8.299], [3.448, 2.837, 9.044], [7.683, 5.137, 8.705], [4.616, 8.271, 11.861], [4.848, 4.446, 7.427], [6.923, 8.059, 5.949], [3.56, 4.6, 5.174], [10.321, 6.05, 9.477], [4.965, 4.256, 11.637], [0.083, 6.417, 7.938], [1.552, 10.285, 9.39], [8.781, 2.547, 7.899], [7.39, 8.074, 10.46], [2.474, 4.683, 11.942], [1.84, 9.356, 12.169], [3.395, 9.092, 12.593], [0.452, 0.403, 5.771], [0.558, 2.92, 11.982], [10.4, 6.648, 6.328], [6.131, 1.59, 6.452], [0.646, 4.758, 10.034], [8.79, 7.529, 12.568], [1.228, 3.154, 5.376], [0.921, 4.448, 11.621], [7.602, 1.926, 7.011], [0.953, 1.858, 6.337], [0.078, 7.262, 10.526], [5.069, 4.354, 5.82], [8.758, 5.751, 9.722], [5.02, 9.066, 10.491], [7.235, 2.846, 11.557], [2.431, 1.623, 6.947], [10.278, 2.245, 7.392], [0.334, 1.364, 11.586], [7.974, 1.568, 10.83], [3.51, 1.493, 8.139], [5.62, 2.829, 5.5], [5.017, 1.381, 7.605], [7.322, 7.28, 11.895], [6.521, 4.275, 11.225], [8.871, 6.285, 5.841], [3.779, 5.272, 11.216], [0.819, 1.081, 10.055], [7.275, 6.494, 6.183], [7.118, 5.657, 11.863], [10.297, 7.128, 12.12], [2.263, 4.556, 7.437], [8.531, 4.134, 7.767], [7.015, 0.292, 10.535], [10.399, 9.663, 6.704], [6.222, 5.468, 5.428], [3.064, 0.186, 8.948], [0.841, 8.195, 12.852], [7.186, 9.444, 6.764], [9.299, 6.492, 19.328], [4.029, 10.228, 24.814], [0.511, 9.168, 20.595], [9.266, 8.053, 20.646], [9.265, 2.582, 22.813], [7.525, 7.788, 24.769], [7.531, 10.231, 24.817], [5.776, 3.83, 24.397], [5.765, 2.763, 20.676], [7.528, 1.171, 23.292], [0.511, 8.956, 17.306], [9.228, 1.285, 19.211], [4.026, 2.536, 24.764], [0.503, 10.208, 18.732], [4.031, 6.416, 23.291], [9.278, 0.052, 23.003], [7.794, 0.668, 17.046], [4.025, 4.979, 24.822], [9.016, 3.91, 18.804], [2.271, 2.576, 22.811], [0.531, 4.975, 24.826], [9.273, 7.83, 22.811], [5.78, 0.053, 22.999], [5.78, 4.163, 19.138], [9.47, 6.745, 15.301], [2.068, 9.914, 15.009], [2.201, 2.728, 20.721], [7.498, 6.644, 21.145], [0.473, 3.967, 20.722], [5.78, 9.081, 24.389], [5.774, 2.579, 22.809], [4.041, 5.345, 19.459], [7.526, 4.98, 24.826], [9.299, 2.679, 20.702], [2.324, 1.381, 19.234], [0.521, 2.533, 24.767], [9.275, 3.83, 24.401], [5.778, 8.042, 20.725], [5.78, 5.3, 23.007], [4.021, 1.39, 21.129], [7.528, 6.419, 23.297], [4.066, 6.642, 21.114], [5.778, 1.329, 19.22], [2.282, 9.078, 24.389], [0.532, 6.413, 23.294], [7.491, 0.079, 19.422], [7.456, 9.196, 20.924], [2.287, 7.825, 22.805], [7.52, 2.537, 24.769], [4.035, 7.786, 24.762], [9.279, 5.303, 23.014], [2.288, 8.093, 20.643], [4.028, 1.167, 23.289], [0.602, 5.482, 19.432], [0.562, 6.702, 21.147], [4.102, 9.207, 20.9], [0.509, 1.518, 21.215], [0.536, 7.784, 24.761], [7.077, 8.587, 15.853], [2.28, 5.298, 23.004], [9.279, 9.082, 24.394], [2.298, 6.584, 19.259], [4.248, 5.902, 17.294], [0.529, 10.225, 24.82], [7.515, 5.305, 19.527], [4.032, 0.142, 19.43], [3.966, 3.901, 20.885], [2.276, 0.05, 23.0], [0.527, 1.165, 23.294], [2.277, 3.829, 24.397], [2.464, 9.373, 19.023], [5.781, 7.828, 22.805], [9.176, 5.555, 16.525], [5.849, 7.574, 17.286], [2.706, 3.906, 15.808], [4.286, 8.513, 16.188], [2.321, 2.457, 17.357], [7.567, 3.89, 20.957], [9.534, 9.838, 14.978], [0.588, 8.387, 15.381], [5.795, 9.25, 18.833], [0.515, 1.454, 17.252], [7.198, 0.49, 14.21], [7.878, 10.134, 15.492], [3.329, 5.578, 15.715], [7.589, 5.985, 17.336], [7.529, 1.373, 21.115], [9.044, 9.289, 19.001], [2.02, 6.715, 15.376], [3.686, 10.113, 15.7], [2.33, 4.033, 18.889], [4.652, 0.32, 14.52], [8.945, 3.96, 15.819], [6.041, 7.992, 12.653], [5.808, 6.652, 19.231], [9.147, 2.322, 17.328], [3.708, 0.756, 17.157], [0.26, 5.438, 17.338]]}, "structure_after_r2SCAN": {"cell_angstrom": [10.5, 10.5, 30.0], "elements": "O O O O O O Si O O O O Si O Si O O O O O O Si Si O O O Si O O Si Si O O Si O O O Si Si O O O Si O Si O Si O O O O O Si Si Si O O Si Si O Si O Si O Si O O O Si O O O Si O O O Hf O O O Hf Hf Hf O O O Hf Hf O O O O O O O O O O O Hf O O Hf O Hf O Hf O O Hf Hf O O Hf O O Hf Hf Hf O O O O O Hf Hf Hf O O O O O O Hf O O O Hf Hf O O Hf Hf O O Mo Yb O O Yb O O Yb O O O Mo Mo O O O O Mo O O O O O Yb O O", "tags": "10001101011011010100010001101011110100110100101110011000110110110010001012112222121121221212222111111221211221212112211222212111121221121112221211111111111111111111111111", "positions_angstrom": [[0.104, 5.539, 12.503], [0.661, 9.747, 8.149], [6.392, 0.08, 5.885], [7.056, 6.276, 7.774], [9.28, 1.11, 11.745], [6.579, 4.416, 9.611], [3.548, 4.322, 8.396], [1.233, 0.298, 12.528], [1.014, 5.761, 5.526], [1.774, 9.176, 10.565], [4.758, 5.539, 14.514], [2.032, 4.522, 5.825], [4.069, 6.821, 11.598], [6.571, 9.374, 9.92], [0.21, 8.219, 6.031], [8.621, 2.102, 9.43], [8.786, 9.761, 6.874], [3.608, 5.371, 9.597], [6.623, 9.384, 8.299], [3.448, 2.837, 9.044], [7.683, 5.137, 8.705], [4.669, 8.289, 11.857], [4.848, 4.446, 7.427], [6.923, 8.059, 5.949], [3.56, 4.6, 5.174], [10.33, 6.041, 9.48], [4.988, 4.271, 11.627], [0.083, 6.417, 7.938], [1.559, 10.27, 9.398], [8.781, 2.547, 7.899], [7.446, 8.102, 10.474], [2.499, 4.731, 11.939], [1.879, 9.335, 12.18], [3.445, 9.103, 12.576], [0.452, 0.403, 5.771], [0.642, 2.908, 11.999], [10.4, 6.648, 6.328], [6.131, 1.59, 6.452], [0.648, 4.739, 10.037], [8.838, 7.527, 12.592], [1.228, 3.154, 5.376], [0.953, 4.443, 11.624], [7.602, 1.926, 7.011], [0.953, 1.858, 6.337], [0.099, 7.245, 10.537], [5.069, 4.354, 5.82], [8.764, 5.757, 9.715], [5.071, 9.09, 10.495], [7.277, 2.868, 11.568], [2.431, 1.623, 6.947], [10.278, 2.245, 7.392], [0.378, 1.357, 11.609], [8.014, 1.588, 10.844], [3.51, 1.493, 8.139], [5.62, 2.829, 5.5], [5.017, 1.381, 7.605], [7.372, 7.298, 11.908], [6.549, 4.291, 11.236], [8.871, 6.285, 5.841], [3.81, 5.294, 11.208], [0.838, 1.066, 10.073], [7.275, 6.494, 6.183], [7.151, 5.677, 11.859], [10.34, 7.11, 12.14], [2.263, 4.556, 7.437], [8.531, 4.134, 7.767], [7.069, 0.307, 10.527], [10.399, 9.663, 6.704], [6.222, 5.468, 5.428], [3.064, 0.186, 8.948], [0.928, 8.137, 12.865], [7.186, 9.444, 6.764], [9.58, 6.25, 19.341], [4.294, 9.979, 24.834], [0.768, 8.904, 20.638], [9.531, 7.797, 20.683], [9.531, 2.332, 22.833], [7.791, 7.539, 24.789], [7.797, 9.981, 24.837], [6.042, 3.58, 24.417], [6.032, 2.521, 20.72], [7.793, 0.921, 23.312], [0.795, 8.804, 17.369], [9.463, 1.062, 19.236], [4.292, 2.286, 24.784], [0.751, 10.016, 18.823], [4.297, 6.166, 23.311], [9.544, -0.198, 23.023], [8.065, 0.437, 17.044], [4.291, 4.729, 24.842], [9.236, 3.688, 18.799], [2.537, 2.326, 22.832], [0.797, 4.726, 24.847], [9.539, 7.58, 22.831], [6.046, -0.197, 23.02], [6.04, 3.927, 19.208], [9.743, 6.55, 15.46], [2.34, 9.705, 15.012], [2.467, 2.503, 20.761], [7.776, 6.394, 21.171], [0.718, 3.71, 20.72], [6.046, 8.831, 24.409], [6.04, 2.329, 22.829], [4.315, 5.11, 19.518], [7.792, 4.731, 24.846], [9.558, 2.435, 20.734], [2.651, 1.191, 19.274], [0.787, 2.284, 24.787], [9.541, 3.581, 24.421], [6.047, 7.795, 20.765], [6.045, 5.05, 23.027], [4.295, 1.14, 21.176], [7.794, 6.169, 23.317], [4.34, 6.396, 21.157], [6.051, 1.092, 19.275], [2.548, 8.828, 24.41], [0.798, 6.163, 23.314], [7.757, -0.168, 19.485], [7.723, 8.943, 20.966], [2.553, 7.575, 22.825], [7.786, 2.288, 24.79], [4.301, 7.537, 24.782], [9.545, 5.054, 23.034], [2.554, 7.862, 20.69], [4.294, 0.917, 23.309], [0.904, 5.251, 19.476], [0.829, 6.451, 21.183], [4.381, 8.956, 20.925], [0.778, 1.264, 21.218], [0.802, 7.534, 24.781], [7.274, 8.378, 15.86], [2.545, 5.048, 23.024], [9.545, 8.832, 24.414], [2.583, 6.371, 19.31], [4.508, 5.671, 17.348], [0.795, 9.975, 24.84], [7.769, 5.063, 19.564], [4.305, -0.092, 19.489], [4.23, 3.656, 20.927], [2.542, -0.2, 23.021], [0.793, 0.916, 23.314], [2.543, 3.58, 24.417], [2.704, 9.189, 19.121], [6.046, 7.578, 22.825], [9.46, 5.329, 16.667], [6.116, 7.33, 17.33], [3.027, 3.686, 15.846], [4.49, 8.242, 16.287], [2.607, 2.244, 17.408], [7.841, 3.637, 20.98], [9.792, 9.58, 15.026], [0.875, 8.181, 15.464], [6.081, 9.016, 18.883], [0.796, 1.279, 17.339], [7.498, 0.272, 14.182], [8.125, 9.908, 15.492], [3.608, 5.376, 15.756], [7.818, 5.754, 17.405], [7.8, 1.121, 21.158], [9.32, 9.066, 19.071], [2.273, 6.493, 15.413], [3.943, 9.855, 15.764], [2.606, 3.823, 18.954], [4.969, 0.007, 14.597], [9.246, 3.765, 15.889], [6.087, 8.011, 12.655], [6.071, 6.412, 19.277], [9.41, 2.085, 17.347], [3.973, 0.521, 17.2], [0.593, 5.184, 17.414]]}, "run_times": ["melt and quench of 2 cells with the learned potential PET-MAD, 64 runs (170 atoms): 2,215 to 4,688 s each on 4 vCPUs (AMD EPYC, Intel Xeon).", "r²SCAN relaxation in VASP, 128 runs (170 atoms): 1,305 to 7,396 s each on 16 vCPUs (AMD EPYC, Intel Xeon).", "HSE06 single point in VASP, 4 runs (170 atoms): 1,923 to 3,424 s each on 16 vCPUs (AMD EPYC, Intel Xeon)."]}